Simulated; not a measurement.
{"formula": "Sr3Ta2VO9", "space_group": "P-3m1", "property": "effective masses", "method": {"name": "r²SCAN+U without spin–orbit coupling or phonons, as the bare bands' conductivity masses, averaged over each edge's carriers at 300 K", "program": "The DFT code and BoltzTraP2 26.3.1", "known_error": "We have no test on magnets, whose masses depend strongly on the functional and the U."}, "notes": ["A carrier's mass is the harmonic mean over directions.", "The distance to the next band is the least at one k-point, among the states within 0.1 eV of the edge.", "The masses are averaged over magnetic domains.", "Spin–orbit coupling on its heavy atoms can change the masses markedly.", "The moments are held in their order, which a real crystal may have lost at 300 K. Another order, even of nearly the same energy, can halve or double a heavy mass.", "These masses can depend strongly on the U, and with the same U two codes differed by a quarter in one of our tests. Real carriers in such a crystal may hop as small polarons, which are left out.", "The remaining notes are on the crystal's structure and ground state.", "In our tests on oxides, the gap in r²SCAN with a U missed measured ones by 0.5 eV on average, and was about as often too wide as too narrow.", "r²SCAN+U can choose the wrong magnetic order, or give one to a crystal that really has none."], "caution": "The crystal's structure or ground state is in some doubt; see the notes after the results.", "values": {"electron_mass_mₑ": 0.79, "electron_masses_by_direction_mₑ": {"in the ab plane": 0.74, "along c": 0.93}, "electron_density_of_states_mass_mₑ": 1.5, "effective_density_of_conduction_states_at_300_K_per_cm3": 4.6e+19, "distance_to_the_next_conduction_band_of_its_spin_eV": 0.18, "hole_mass_mₑ": 2.3, "hole_masses_by_direction_mₑ": {"in the ab plane": 1.6, "along c": 30}, "hole_density_of_states_mass_mₑ": 5.7, "effective_density_of_valence_states_at_300_K_per_cm3": 3.4e+20, "distance_to_the_next_valence_band_of_its_spin_eV": 0.1}, "structure": {"cell": {"a": 5.664, "c": 6.97}, "sites": [["Sr", "1a", 0, 0, 0], ["Sr", "2d", "1/3", "2/3", 0.3393], ["Ta", "2d", "1/3", "2/3", 0.8236], ["V", "1b", 0, 0, 0.5], ["O", "3e", 0.5, 0, 0], ["O", "6i", 0.1694, 0.8306, 0.6724]], "relaxed_in": "r²SCAN+U (U = 1 eV on V)", "starting_structure": "a calculated one from the Alexandria database"}, "ground_state": {"method": "r²SCAN+U", "program": "dft", "energy_above_hull_meV_per_atom": 0, "magnetic_order": "antiferromagnetic"}, "notes_on_the_results": {"notes": ["The magnetic cell is twice as large as the crystal's primitive cell. That folds the bands, so the next band can be the same one, brought from another wavevector.", "The remaining notes are on the crystal's structure and ground state.", "The lowest calculated mixture of competing phases rests on the fitted energy of V, with which that metal's compounds are usually off by 0.1 eV for each of its atoms, and seldom by over 0.3. Alloys and other metal-rich compounds of V are left out in r²SCAN+U, and one of them might lower the mixture.", "A non-collinear magnetic order, of which none was calculated, is likely to be lower."]}, "run_times": {"this_property": ["r²SCAN+U single point with band energies, 7 runs (30 atoms, 96 k-points, spin-polarised): from 20 s (bands at 1 k-point) to 2.1 min (bands at 320 k-points) on 16 vCPUs (AMD EPYC), summing to 9.1 min.", "BoltzTraP2, band interpolation and Boltzmann transport (30 atoms, 14 bands, 653 irreducible k-points): 29 s on 4 vCPUs (AMD EPYC).", "Together these used 2.5 vCPU-hours."]}}